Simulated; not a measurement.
{"formula": "BaAu2Zn4", "space_group": "Pnma", "property": "orbital make-up of the electronic states", "method": {"name": "r²SCAN, with Löwdin's projections of the states", "program": "our DFT code", "known_error": "In our tests on 61 crystals, our DFT code and VASP agreed within 0.05 eV on a centre and 1 point on a share nine times in ten, but another choice of orbitals often changes a share by 10 to 60% of itself, and typically moves a centre by 0.1 eV, or by 0.3 for an early metal's d and 0.7 for a metal's p."}, "notes": ["Our DFT code projects the states on free atoms' orbitals, made orthogonal by Löwdin's method, and our own script averages over energy, so counts and shares are approximate.", "A shell's centre is the mean energy of the middle 80% of its filled states, over all its element's atoms, and its marks are the means around their 10% and 90% points. Its count includes its share of the bonds, so a formally empty shell has one too.", "In our tests against measurement (in arXiv:1505.05245 and arXiv:2007.11150), r²SCAN put the d states of Zn and Cd 1.6 to 3.2 eV too high.", "Energies are from the Fermi level, and states are counted down to −12 eV, or −17 for Ba 5p and Zn 3d. A shell may have gaps between its marks, so its centre is a mean and needn't be a level. Weight in a distant band can pull a mark far out, and the centre too.", "Densities of states are of both spins, and are converged to about 5%, except beside narrow peaks and in dips. Those at the Fermi level are averaged over about 0.1 eV, so beside a steep edge they take in its tail.", "The empty d shell of Ba is projected on for the shares, and not for the counts.", "The d shell of Ba is wide enough to take in part of the neighbours' states, so its weight at the Fermi level can be too high.", "These states are calculated without spin–orbit coupling, which would split Au 5d and Ba 5p."], "caution": "Some of these results are doubtful; see the notes after them.", "values": {"filled_shells": {"Ba 5p": {"electrons_per_atom": 6.0, "centre_eV": -13.63, "lower_mark_eV": -13.8, "upper_mark_eV": -13.4}, "Au 5d": {"electrons_per_atom": 9.8, "centre_eV": -4.94, "lower_mark_eV": -6.6, "upper_mark_eV": -4.1}, "Zn 3d": {"electrons_per_atom": 10.0, "centre_eV": -7.48, "lower_mark_eV": -7.9, "upper_mark_eV": -6.8}}, "states_at_the_fermi_level_per_eV_per_atom": 0.37, "mean_states_per_eV_per_atom_in_ranges_from_the_fermi_level": {"−1.5 to 0 eV": 0.35, "−0.3 to 0 eV": 0.39, "0 to 0.3 eV": 0.38, "0 to 1.5 eV": 0.37}, "shares_at_the_fermi_level_percent": {"Ba 5d": 28, "Au 5d": 4, "Zn 3d": 1, "the rest": 67}, "states_at_the_fermi_level_per_eV_per_atom_of_its_element": {"Ba 5d": 0.72, "Au 5d": 0.052, "Zn 3d": 0.005}}, "structure": {"cell": {"a": 17.29, "b": 4.4, "c": 7.569}, "sites": [["Ba", "4c", 0.1108, 0.25, 0.0097], ["Au", "4c", 0.2385, 0.25, 0.5244], ["Au", "4c", 0.4622, 0.25, 0.8161], ["Zn", "4c", 0.0912, 0.25, 0.4848], ["Zn", "4c", 0.2991, 0.25, 0.2041], ["Zn", "4c", 0.3073, 0.25, 0.8408], ["Zn", "4c", 0.4495, 0.25, 0.1824]], "relaxed_in": "r²SCAN", "starting_structure": "a calculated one from the Alexandria database"}, "ground_state": {"method": "r²SCAN", "program": "our DFT code", "energy_above_hull_meV_per_atom": 45, "magnetic_order": "none"}, "notes_on_the_results": {"notes": ["Within 1.5 eV of the Fermi level the density of states, per eV and atom and averaged over about 0.1 eV, is highest (0.42) at +0.50 eV. Within 1.5 eV of the Fermi level it is lowest (0.29) at the lower end of that range.", "The rest of the states lies in shells that aren't named, such as most elements' outer s, or in no orbital, as between the atoms. At the Fermi level it is so large that the named shells are a poor description. Most metals' empty p shells aren't projected on, so their neighbours' counts and shares take in part of that weight."]}, "run_times": {"this_property": ["Our DFT code, r²SCAN single point with density of states, 2 runs (28 atoms, 120 k-points, 540-point k-mesh for the density of states): 3.5 to 4.0 min each on 16 vCPUs (Intel Xeon).", "Of these, the runs added for the analysis of the shells (methods run: r²SCAN) used 65 vCPU-minutes.", "Of these, the runs added for the analysis of the Fermi level (methods run: r²SCAN) used 57 vCPU-minutes.", "A calculation may also rest on runs that weren't added for it."]}}